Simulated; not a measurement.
{"material": "amorphous Al₇₀Si₃₀ oxide", "family": "silicate glasses and oxynitrides", "design": {"base": "Al", "second": "Si", "second_percent": 30, "third": null, "third_percent": 0, "fourth": null, "fourth_percent": 0, "nitrogen": 0}, "nominal_atomic_percent": {"Al": 26.42, "O": 62.26, "Si": 11.32}, "method": "One cell of this glass, which learned potentials quenched from the melt and DFT then relaxed. One cell's values scatter about the glass's. Springs kept the hot anions from pairing. So fast a quench leaves more disorder than a real glass has, and the composition may really crystallise or unmix. VASP then calculated the cells in r²SCAN+rVV10 at one k-point, without spin. A cell counts as relaxed if no force is over 0.15 eV/Å. A learned potential proposes how the ions follow a strain or a field, and directions in which it slides are pinned. That can leave one cell's modulus a fifth too high. The moduli are Voigt's averages, an upper bound. Neighbours are counted within 1.32 times the cation's usual distance to its three nearest anions, and their means are over the cations. The mean bond length averages each kind of bond's median. The formation energy is from the elements' crystals and molecules, whose runs had their own cutoff and k-meshes, with no correction. The electrons' responses are plain r²SCAN's. The spectrum is of independent electrons on a finer mesh, with the empty bands raised by HSE06's shift. Tauc's line is fitted where α is 30,000 to 200,000 per cm, and no gap is given where it ends well below the cells' lowest transitions. The index is at 633 nm, from ε∞ in a finite field, with that spectrum's dispersion.", "check_against_measurements": {"summary": "Against measurements on dense films and bulk glasses of oxides and oxynitrides, this method's mean error, and its root-mean-square error in a change, were: density 1% low and 5% (45 cases); Young's modulus 18% low and 21% (29 cases); index 1% high and 3% (34 cases); dielectric constant κ 3% low and 37% (76 cases); Tauc gap 13% low and 23% (31 cases, and 1 with no value). Over amorphous materials of all sorts, they were 1% high and 2% for 50 bond lengths, and 1% high and 13% for 53 coordination numbers. No formation energy or thermal conductivity was compared.", "properties": {"density": {"bar": "met", "least_change_taken_as_resolved": "12%"}, "Young's modulus": {"bar": "missed, with an error in a change of 21% (23% among films), against a bar of 11% and 64% for predicting no change", "least_change_taken_as_resolved": "26%"}, "refractive index": {"bar": "missed, with an error in a change of 4.1% among films, against a bar of 3.5% and 19% for predicting no change", "least_change_taken_as_resolved": "7%"}, "dielectric constant κ": {"bar": "missed, with an error in a change of 37% (45% among films), against a bar of 15% and 90% for predicting no change", "least_change_taken_as_resolved": "57%"}, "Tauc gap": {"bar": "missed, with an error in a change of 23%, against a bar of 9% and 39% for predicting no change", "least_change_taken_as_resolved": "26%"}, "mean bond length": {"bar": "missed, with an error in a change of 2.7% among films, against a bar of 2% and 22% for predicting no change", "least_change_taken_as_resolved": "4%"}, "mean coordination number": {"bar": "missed, with an error in a change of 13% (15% among films), against a bar of 10% and 69% for predicting no change", "least_change_taken_as_resolved": "17%"}}}, "atoms_in_the_cell": {"Al": 26, "O": 61, "Si": 11}, "density_g_per_cm3": 2.983, "youngs_modulus_gpa": 132.909, "mean_coordination": 4.541, "mean_bond_length_angstrom": 1.771, "formation_energy_ev_per_atom": -3.117, "static_dielectric_constant": 9.154, "refractive_index": 1.632, "tauc_gap_ev": 6.078, "bulk_modulus_gpa": 91.42, "shear_modulus_gpa": 52.838, "electronic_dielectric_constant": 2.627, "hse06_gap_between_levels_at_gamma_ev": 5.85, "failures": [], "structure_from_the_learned_potential": {"cubic_cell_side_angstrom": 10.361, "positions_angstrom": {"Al": [[3.833, 7.892, 1.594], [3.335, 2.787, 6.998], [6.533, 3.164, 1.609], [6.647, 7.278, 4.93], [7.503, 2.851, 7.238], [0.47, 3.201, 5.313], [0.458, 2.605, 8.278], [5.573, 7.992, 7.831], [2.413, 7.407, 7.211], [0.266, 1.177, 3.479], [9.33, 5.769, 5.509], [8.742, 7.988, 2.36], [3.545, 2.858, 10.069], [3.921, 7.59, 4.939], [7.53, 4.185, 4.449], [1.326, 4.97, 9.385], [3.158, 2.446, 3.971], [5.27, 5.938, 0.279], [4.501, 0.85, 1.292], [7.85, 9.855, 4.765], [6.452, 9.144, 0.255], [9.703, 0.735, 6.673], [8.275, 8.347, 7.65], [5.805, 1.996, 4.614], [4.867, 9.985, 5.688], [1.672, 0.408, 1.166]], "O": [[3.383, 8.186, 3.301], [4.502, 5.929, 1.924], [4.131, 2.09, 5.506], [7.625, 5.824, 5.003], [1.443, 2.608, 3.885], [1.681, 8.699, 7.963], [8.634, 0.354, 3.37], [7.872, 1.646, 0.992], [1.568, 2.788, 6.736], [8.656, 9.72, 6.341], [6.752, 3.107, 5.598], [3.96, 3.897, 3.573], [0.544, 0.662, 7.959], [8.052, 6.446, 1.924], [5.397, 8.558, 4.834], [0.041, 7.774, 1.871], [5.277, 0.129, 9.961], [3.237, 9.875, 5.017], [3.997, 1.888, 8.463], [7.665, 4.439, 7.885], [10.215, 1.34, 5.142], [5.971, 10.281, 1.879], [1.987, 3.34, 9.236], [4.115, 7.578, 6.83], [0.738, 5.459, 0.558], [2.46, 6.0, 8.349], [4.076, 4.63, 9.898], [6.631, 4.763, 0.52], [5.163, 6.436, 8.801], [6.566, 1.651, 8.061], [6.697, 2.011, 3.04], [2.238, 7.104, 5.425], [10.351, 4.554, 8.284], [5.04, 6.193, 4.486], [8.687, 5.937, 9.778], [9.834, 2.465, 9.734], [6.364, 0.443, 5.159], [2.855, 1.622, 0.76], [9.223, 3.967, 4.81], [8.012, 9.339, 1.301], [6.892, 8.584, 8.948], [5.086, 2.535, 0.826], [1.667, 6.016, 2.991], [2.462, 7.288, 0.766], [1.506, 10.333, 2.978], [5.005, 9.918, 7.455], [3.942, 1.056, 3.165], [9.188, 2.33, 7.198], [6.395, 4.418, 3.059], [5.364, 7.778, 0.664], [7.784, 8.309, 3.916], [4.133, 4.34, 7.188], [3.403, 9.72, 1.574], [9.539, 8.878, 8.687], [10.087, 7.014, 4.532], [0.99, 9.898, 10.279], [0.868, 5.015, 5.467], [9.148, 6.538, 7.206], [6.882, 7.739, 6.658], [0.072, 1.631, 1.76], [8.764, 3.883, 1.404]], "Si": [[7.496, 0.464, 2.136], [0.608, 9.568, 8.783], [1.176, 6.689, 1.528], [9.345, 2.416, 0.832], [8.169, 5.332, 0.818], [4.901, 5.132, 3.262], [5.284, 0.818, 8.491], [8.911, 5.33, 8.297], [3.089, 9.87, 3.353], [4.006, 5.337, 8.402], [1.16, 6.29, 4.484]]}}, "structure_relaxed_by_dft": {"cubic_cell_side_angstrom": 10.341, "positions_angstrom": {"Al": [[3.825, 7.872, 1.58], [3.327, 2.774, 6.988], [6.516, 3.149, 1.595], [6.635, 7.272, 4.92], [7.488, 2.848, 7.223], [0.468, 3.186, 5.293], [0.459, 2.611, 8.255], [5.566, 7.984, 7.819], [2.408, 7.389, 7.193], [0.235, 1.154, 3.472], [9.321, 5.762, 5.495], [8.724, 7.987, 2.354], [3.534, 2.851, 10.053], [3.915, 7.588, 4.934], [7.519, 4.189, 4.441], [1.331, 4.963, 9.358], [3.14, 2.423, 3.97], [5.265, 5.92, 0.28], [4.478, 0.84, 1.287], [7.827, 9.846, 4.764], [6.439, 9.132, 0.266], [9.69, 0.731, 6.67], [8.251, 8.34, 7.639], [5.791, 2.006, 4.605], [4.845, 9.99, 5.672], [1.657, 0.408, 1.174]], "O": [[3.384, 8.154, 3.288], [4.487, 5.895, 1.916], [4.123, 2.047, 5.507], [7.619, 5.825, 4.983], [1.432, 2.593, 3.862], [1.683, 8.679, 7.953], [8.622, 0.372, 3.371], [7.849, 1.672, 0.988], [1.569, 2.784, 6.713], [8.635, 9.705, 6.334], [6.736, 3.113, 5.588], [3.975, 3.863, 3.599], [0.555, 0.669, 7.953], [8.027, 6.448, 1.924], [5.389, 8.557, 4.829], [0.042, 7.76, 1.864], [5.254, 0.124, 9.948], [3.211, 9.826, 5.016], [3.988, 1.884, 8.449], [7.644, 4.436, 7.872], [10.202, 1.33, 5.141], [5.954, 10.253, 1.869], [1.985, 3.332, 9.207], [4.111, 7.552, 6.822], [0.725, 5.44, 0.549], [2.463, 5.982, 8.327], [4.076, 4.614, 9.872], [6.63, 4.738, 0.519], [5.166, 6.427, 8.79], [6.561, 1.645, 8.054], [6.676, 1.992, 3.03], [2.238, 7.089, 5.412], [10.333, 4.552, 8.261], [5.032, 6.187, 4.477], [8.66, 5.945, 9.758], [9.814, 2.471, 9.706], [6.353, 0.457, 5.156], [2.836, 1.622, 0.763], [9.205, 3.951, 4.797], [8.004, 9.341, 1.301], [6.881, 8.585, 8.935], [5.067, 2.523, 0.821], [1.67, 5.997, 2.974], [2.461, 7.26, 0.745], [1.484, 10.295, 2.977], [4.991, 9.898, 7.439], [3.929, 1.039, 3.164], [9.172, 2.331, 7.181], [6.388, 4.4, 3.052], [5.363, 7.755, 0.673], [7.769, 8.308, 3.903], [4.14, 4.321, 7.16], [3.381, 9.695, 1.565], [9.521, 8.861, 8.672], [10.072, 7.017, 4.52], [0.991, 9.864, 10.272], [0.862, 5.004, 5.445], [9.133, 6.535, 7.185], [6.871, 7.722, 6.648], [0.069, 1.618, 1.751], [8.782, 3.894, 1.414]], "Si": [[7.472, 0.484, 2.138], [0.611, 9.55, 8.775], [1.173, 6.67, 1.514], [9.336, 2.425, 0.828], [8.161, 5.329, 0.824], [4.894, 5.115, 3.261], [5.271, 0.814, 8.479], [8.892, 5.331, 8.28], [3.07, 9.834, 3.347], [4.013, 5.327, 8.374], [1.161, 6.284, 4.467]]}}, "run_times": ["melt and quench on the learned potential PET-MAD-S 1.6, 6 runs (98 to 101 atoms): 2,888 to 6,019 s each on 4 vCPUs (AMD EPYC, Intel Xeon).", "r²SCAN+rVV10 relaxation in VASP, 6 runs (98 to 101 atoms): 155 to 339 s each on 16 vCPUs (AMD EPYC, Intel Xeon).", "r²SCAN response to a field in VASP, 4 runs (98 atoms): 350 to 957 s each on 16 vCPUs (AMD EPYC, Intel Xeon).", "r²SCAN+rVV10 force constants in VASP, 4 runs (98 atoms): 333 to 620 s each on 16 vCPUs (AMD EPYC, Intel Xeon).", "r²SCAN+rVV10 elastic constants in VASP, 4 runs (98 to 101 atoms): 574 to 750 s each on 16 vCPUs (AMD EPYC, Intel Xeon).", "HSE06 levels in VASP, 4 runs (98 atoms): 84 to 164 s each on 16 vCPUs (AMD EPYC, Intel Xeon).", "r²SCAN optical spectrum in VASP, 4 runs (98 atoms): 275 to 672 s each on 16 vCPUs (AMD EPYC, Intel Xeon).", "r²SCAN+rVV10 elastic constants in VASP, with no result, 2 runs: 667 to 821 s each on 16 vCPUs (AMD EPYC)."]}